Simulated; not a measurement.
{"property": "adsorption energy", "adsorbate": "MeCpH", "adsorbate_name": "1-methylcyclopentadiene", "adsorbate_formula": "C6H8", "surface": "α-cristobalite SiO₂(101) with 4.9 single silanols per nm²", "series": ["Adsorption of the cyclopentadienes on α-cristobalite SiO₂(101) with 4.9 single silanols per nm², changing the alkyl groups", "Adsorption of MeCpH on the metals, nitrides and oxides that meet in selective deposition, changing the surface"], "definition": "The energy of the slab with one adsorbate, less those of the relaxed clean slab and the free adsorbate, so that a negative one means binding. It has no zero-point, thermal or spin–orbit term.", "method": "Plane-wave PAW DFT, with a dipole correction and Gaussian smearing of 0.01 eV, extrapolated to none. r²SCAN+rVV10 relaxed the slabs at a cutoff of 570 eV with the Γ point. rev-vdW-DF2, RPBE-D3, HSE06-D3 and ωB97M-V are self-consistent single points on those structures, at 510 eV (570 for ωB97M-V). D3 is the dftd3 library's, with zero damping for RPBE and Becke–Johnson damping for HSE06. The free adsorbate is in a box, at Γ, relaxed from a conformer that the learned potential OrbMol chose. The DFT code's cutoffs are the middle of a smooth edge, and its single points have its search for lower electronic states. The slab's runs have no spin, and that with the adsorbate was tested for a magnetic state.", "slab": "The slab was cut from the bulk crystal, with two sheets of tetrahedra. Its lowest layers are held at the bulk's places, and their cut bonds are capped with H. Its top was annealed with the learned potential PET-MAD-S 1.6, and r²SCAN+rVV10 then chose among several forms. Its cell has 64 O, 32 Si and 16 H, and one adsorbate on one side, which is 0.61 per nm².", "search": "The learned potential PET-MAD with D3 and another learned potential proposed poses from 240 starts and 52 further moves. DFT took a few steps in 10 trials, and went on to relax 4. The search was for the whole molecule, and didn't look for its reactions, whose products may lie much lower. Starts were put in contact, so a barrier may lie between the gas and a structure here.", "known_errors": "Against 14 measured energies of small molecules on hydroxylated silica, r²SCAN+rVV10 failed our check. It missed them by 0.51 eV on average (95% of their mean), mostly binding too strongly, and changes between like cases by 0.30 eV (326%). The other methods' errors in the energies were 83% in rev-vdW-DF2, 78% in RPBE-D3, 101% in HSE06-D3 and 93% in ωB97M-V. All but one of those cases set a powder against the best site of a small patch of glass, which has deep hollows and strained Si. They leave out additions across a Si–O bond, by a rule made after the first results. On quartz, the one crystal, r²SCAN+rVV10's error was 5%. In 76 adsorptions of molecules on silicon and, less often, its oxide and nitride, mostly weak ones, the mean differences from our values corrected to CCSD(T) were 8% (0.05 eV) for r²SCAN+rVV10, 10% for rev-vdW-DF2, 12% for ωB97M-V, 15% for RPBE-D3 and 17% for HSE06-D3. In 70 random cases, two searches that were at least as thorough as this one differed by over 0.05 eV in five (by up to 1.2 eV, or about 50%), and in a sixth only one of them found a minimum with the molecule whole. So a lower structure is missed in a few per cent or more. In 25 cases, 1.3 to 2 times the area moved the energy by 0.02 eV on average (1%), and 0.19 at most. In 27 cases on nine crystalline faces, a slab half as thick again moved it by 0.01 eV on average (1%) and 0.08 at most, but on rutile TiO₂(110) the thickness moved it by up to 0.3 eV (12%).", "adsorption_energy_eV": {"r²SCAN+rVV10": -0.66, "rev-vdW-DF2": -0.59, "RPBE-D3": -0.61, "HSE06-D3": -0.69, "ωB97M-V": -0.65}, "agreement": "The 5 functionals agree on the sign. They span 0.10 eV, or 15% of r²SCAN+rVV10's value.", "log10_of_the_desorption_rate_per_s": {"about": "Only an estimate, which takes the binding energy for the barrier. Its prefactor of 1e16 per second is assumed, and could be off by two or three powers of ten. Each 0.1 eV of error in the energy is about another, and r²SCAN+rVV10 mostly binds too strongly, so the true rate is probably higher, and may lie outside the range. A reaction may come first.", "150 °C": {"r²SCAN+rVV10": 8, "range_over_the_functionals": [8, 9]}, "300 °C": {"r²SCAN+rVV10": 10, "range_over_the_functionals": [10, 11]}}, "in_r²SCAN+rVV10": {"geometry": {"about": "A bond here is a distance within 0.4 Å of the sum of two covalent radii, or 0.3 Å with H.", "binding": "No atom of it is within bonding distance of the surface, and it has no ordinary hydrogen bond.", "pair_that_comes_nearest_to_a_bond_ang": {"adsorbate C to surface H": 2.11}, "height_of_its_lowest_C_over_the_outermost_O_ang": 1.32, "largest_move_in_the_slab_but_for_H_ang": {"O": 0.37}, "shortest_distance_to_its_periodic_images_ang": 7.35}, "parts_of_the_energy_eV": {"straining_the_slab": 0.12, "straining_the_adsorbate": 0.01, "joining_the_two_in_those_shapes": -0.79}, "rVV10's_term_within_the_whole_eV": -0.28, "bader_charges_e": {"net_on_the_adsorbate's_atoms": 0.06}, "dipole_of_the_free_adsorbate_debye": 0.83, "shift_of_the_vacuum_level_on_adsorption_eV": -0.23, "other_relaxed_structures": [{"binding": "No atom of it is within bonding distance of the surface, and it has no ordinary hydrogen bond.", "energy_from_the_same_zero_eV": -0.63}], "structure": {"about": "In Å, from the slab's nearest atom, with z along the outward normal.", "cell_ang": [[12.857, 0.0, 0.0], [-2.052, 12.692, 0.0], [0.0, 0.0, 29.0]], "adsorbate": ["C -1.62 -2.26 0.95", "C -0.33 -1.67 1.39", "C -0.12 -0.50 2.04", "C 1.31 -0.30 2.26", "C 1.98 -1.35 1.74", "C 1.00 -2.31 1.16", "H -2.47 -1.67 1.30", "H -1.68 -2.31 -0.15", "H -1.74 -3.29 1.31", "H -0.90 0.18 2.37", "H 1.74 0.56 2.75", "H 3.05 -1.51 1.75", "H 1.20 -2.50 0.10", "H 1.06 -3.30 1.64"], "nearest_atoms_of_the_slab": ["H 0.00 0.00 0.00", "H 3.00 0.26 -0.01", "O 0.86 -1.70 -2.27", "O -0.28 -4.06 -1.75", "O 3.90 -2.88 -0.69", "O -1.49 -0.75 -2.57", "Si 0.76 -3.26 -2.70", "H 4.78 -2.65 -0.38", "O -2.87 -4.21 -2.19", "O -1.87 -5.78 -0.40", "O 0.21 0.47 -0.83", "O 2.23 -3.88 -2.47", "O 3.79 0.74 -0.28", "O -3.98 -0.89 -1.74", "Si -1.55 -5.07 -1.83", "Si 0.03 -0.31 -2.25", "Si 3.77 -3.49 -2.19", "Si -2.96 -0.10 -2.72", "O -5.56 -2.62 -0.41", "H -1.57 -6.69 -0.29", "H -5.36 -3.56 -0.35"]}}, "orbital_levels_from_the_vacuum_eV": {"about": "A thin slab's edges differ from a thick crystal's, and may be those of either face. An empty level within 1.2 eV of the vacuum is left out.", "r²SCAN+rVV10": {"clean_slab_over_the_whole_zone": {"highest_filled": -8.31, "lowest_empty": -1.59}, "free_adsorbate": {"highest_filled": -5.15}, "with_the_adsorbate_on_the_mesh": {"highest_filled": -5.82, "lowest_empty": -1.82, "shares_of_those_on_the_adsorbate": [0.93, 0.93]}}, "HSE06": {"clean_slab_over_the_whole_zone": {"highest_filled": -9.17, "lowest_empty": -1.4}, "free_adsorbate": {"highest_filled": -5.65}, "with_the_adsorbate_on_the_mesh": {"highest_filled": -6.29, "lowest_empty": -1.44, "shares_of_those_on_the_adsorbate": [0.93, 0.93]}}}, "runs_below": "They are those on the slab with its adsorbate, and any that ran out of memory. The references' had like inputs, and are left out with their warnings. The first steps were stopped after six on purpose, which the DFT code can call a failure.", "run_times": ["relaxations with a learned potential, and not DFT (126 atoms): 66 s on one shared H100.", "search for poses with the learned potential PET-MAD-S 1.6.0 and D3 (126 atoms): 1,978 s on 16 vCPUs (AMD EPYC).", "r²SCAN+rVV10 first steps from several poses in the DFT code, 3 runs (126 atoms): 220 to 498 s each on 8 vCPUs (AMD EPYC).", "r²SCAN+rVV10 relaxation, 3 runs (126 atoms): 89 to 420 s each on 8 vCPUs (AMD EPYC, Intel Xeon).", "r²SCAN+rVV10 single point, 2 runs (126 atoms): 265 to 614 s each on 8 vCPUs (AMD EPYC).", "rev-vdW-DF2 and RPBE single points (126 atoms): 63 s on 8 vCPUs (AMD EPYC).", "HSE06 single point (126 atoms): 11 s on one H200.", "ωB97M-V single point (126 atoms): 24 s on one H200."]}